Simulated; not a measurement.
{"formula": "ZrP2Se6", "space_group": "R3", "property": "refractive index and optical absorption", "method": {"name": "r²SCAN+rVV10 by independent particles, moved to HSE06's gap, without excitons, local fields, phonons or spin–orbit coupling", "program": "dft", "known_error": "In our tests on 54 crystals with direct gaps over 1.2 eV, it missed the refractive index measured below the gap by 3% on average, while Abbe numbers were about a quarter too high, and absorption near the edge was often only half the measured."}, "notes": ["Local fields would lower the index and the absorption most for light polarised perpendicular to its layers. In our tests on four layered semiconductors, that index less the one within the layers was 0.2 to 0.6 too high, so a large birefringence may be half the real one, and a small one many times too small or of the wrong sign.", "The onsets share the error of HSE06's gap. In our tests on 150 semiconductors to which it gave 1 to 4 eV, HSE06 missed the measured gap by 0.3 eV on average, and was up to about 1 eV too narrow in ionic ones.", "Coordinates of k are in the reciprocal axes of the conventional cell.", "The remaining notes are on the crystal's structure and ground state.", "The gap in r²SCAN+rVV10 is typically 20 to 30% too narrow, by our tests."], "values": {"refractive_index_at_long_wavelengths": 2.79, "electronic_permittivity": 7.79, "refractive_index_at_589_nm": 3.25, "refractive_index_at_589_nm_by_polarisation": {"across c": 3.39, "along c": 2.95}, "birefringence_at_long_wavelengths": 0.323, "birefringence_at_589_nm": 0.436, "abbe_number": null, "onset_of_direct_absorption_at_1_per_μm_eV": 2.32, "onset_above_band_gap_eV": 0.05, "onset_of_direct_absorption_at_10_per_μm_eV": 2.67, "direct_absorption_at_589_nm_per_μm": 0, "efficiency_of_an_ideal_solar_cell_0.5_μm_thick_by_direct_absorption_percent": 15.5}, "structure": {"cell": {"a": 6.484, "c": 20.136}, "sites": [["Zr", "3a", 0, 0, 0], ["P", "3a", 0, 0, 0.2771], ["P", "3a", 0, 0, 0.387], ["Se", "9b", 0.0028, 0.3598, 0.752], ["Se", "9b", 0.0066, 0.6397, 0.5794]], "relaxed_in": "r²SCAN+rVV10", "starting_structure": "a calculated one from the Alexandria database"}, "ground_state": {"method": "r²SCAN+rVV10", "program": "dft", "energy_above_hull_meV_per_atom": 0, "magnetic_order": "none"}, "notes_on_the_results": {"notes": ["Every transition is moved up by 0.50 eV, which makes the least direct gap 2.32 eV, as in HSE06. The band gap in HSE06 is 2.26 eV, and without phonons nothing is absorbed between the two.", "The transition across r²SCAN+rVV10's least direct gap, at a point near k = (0.57, −0.33, 0.13), is weak: its Kane energy 2|p|²/m is 0.21 eV, as a mean over polarisations (0.13 across c and 0.37 along c). The first transition at that point whose mean Kane energy is 1 eV or more lies 0.44 eV higher.", "Up to 9 eV, the mean ε₂, smoothed, has peaks of 10 at 3.2 eV, 9.5 at 4.9 eV and 6.0 at 8.5 eV.", "The mean index rises by 0.5988 from 656 to 486 nm, for an Abbe number of 3.8, which doesn't count, since the crystal absorbs at or near those wavelengths.", "Sunlight (AM1.5G) offers 9.5 mA/cm² above the band gap of 2.26 eV, of which a film 500 nm thick on a mirror, with no reflection at its front, absorbs 8.6 by direct transitions. With only the radiative loss of a perfect absorber with that gap, a film's efficiency would be 15.5%."]}, "run_times": {"this_property": ["HSE06 single point with band energies (9 atoms, 50 k-points, bands at 5 k-points): 31 s on 16 vCPUs (AMD EPYC).", "r²SCAN+rVV10 single point with independent-particle optics, 2 runs (9 atoms, 81 k-points): 35 s (1 k-point for the optics, 22 empty bands) and 5.6 min (50 empty bands) on 4 vCPUs (AMD EPYC).", "Together these used 33 vCPU-minutes."]}}